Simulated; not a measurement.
{"conductor": "Re (hcp)", "space_group": "P6_3/mmc (194)", "shape": "a free-standing (0001) film", "atoms_in_the_bare_cut's_repeat": "Re", "nominal_thickness_nm_at_r²SCAN's_lattice": 0.22, "series": ["The (0001) films of Re (hcp)"], "about": "The ballistic conductance counts the channels that are open along the current, with the atoms at rest. It's the most that this perfect periodic structure could pass, with ideal contacts, and isn't a resistivity: a real line conducts far less once it's longer than a mean free path, and roughness can scatter its surface's states most.", "method": "Plane-wave PAW DFT in VASP, in r²SCAN, PBEsol and RPBE, at 450 eV, with the datasets Re, about 15 Å of vacuum and no dipole correction. The structure is r²SCAN's, and in PBEsol and RPBE it's scaled evenly to that method's own bulk volume, without being relaxed again. The self-consistent run, which gives the work function, has a Gaussian smearing of 0.06 eV, and k-points that span 60 Å or more. In its fixed potential we took the bands and their slopes at 1140 k-points in r²SCAN, on a mesh that is 4 times as fine near the Fermi level. Our own script then continued each level linearly across its cell of that mesh, found the chemical potential at 300 K, and averaged the number of open channels over the electrons' energies. The bulk's values are calculated likewise, along the same direction. The nominal thickness is that of a layer that holds the conductor's atoms at the bulk's mean volume for an atom. The excess energy is at 0 K, over as much of the bulk crystal as its atoms make. 1 fΩ m² is 10⁻¹⁵ Ω m², and one quantum is 77.5 µS.", "structure_found_by": "It's a flat cut through the crystal. It keeps r²SCAN's bulk lattice along its plane, in the shortest repeat. PBEsol relaxed all its atoms, both as cut and from a shaken start with no symmetry. The shaken one ended no lower, to within 3 meV, so r²SCAN then relaxed the other. Longer repeats and other packings weren't searched, so it needn't be the lowest form, and a real film might reconstruct or break up. r²SCAN's relaxation has 0.1 eV of smearing, and k-points that span 40 Å or more. With those it also tried a start with parallel moments. The cell is 0.225 eV lower with moments, so it was relaxed again with them, and the other methods start from those. Each method's final run also started from larger moments, whose state is taken, with no further relaxation, if it's over 3 meV lower. Another magnetic order may be lower still.", "tests": "Our sums gave free electrons' exact conductance within 1% in one, two and three dimensions, but they can miscount at a node or a small gap, usually upwards, unless the mesh there is very fine. Several metals' bulk conductances are within about 1% of those that a second code, our DFT code, gave by another method, and CoSi's and CuAl2's within 3%. A finer mesh moved most tested bulks' by at most about 1%. In seven films, of Cu, Ru, Mo, NiAl, MoP, CoSi and NbAs, a cutoff of 600 eV, 5 Å more vacuum, denser k-points or a finer mesh for the bands moved r²SCAN's conductance by at most 1.1%, its excess energy by 0.4% and its work function by 0.03 eV (0.7%). ", "lab_check": "The conductance hasn't been checked against measurements. The work functions missed our check, on 24 clean faces of ten elements, in films of 1.5 nm or more, against Derry, Kern and Worth's recommended values (as arXiv:1902.07811 quotes them). On average r²SCAN's were 0.28 eV (5.9%) off, PBEsol's 0.20 eV (4.2%) and RPBE's 0.41 eV (8.7%), mostly too low, where our mark was 5%. Their changes between faces were 38 to 43% off, against a mark of 35%, though about 89% had the right sign.", "doubts": ["Some of these results are doubtful; see the notes after them."], "results": {"r²SCAN": {"ballistic_conductance_along": {"[11-20]": {"in_quanta_of_2e2_over_h_per_nm_of_width": 9.14, "per_area_of_the_cross_section_per_fOhm_m2": 3.17, "the_bulk's_per_fOhm_m2": 1.11, "over_the_bulk's": 2.86, "quanta_with_the_chemical_potential_shifted_by_eV": {"-0.2": 8.98, "-0.1": 9.08, "+0.1": 9.26, "+0.2": 9.33}, "percent_in_the_up_spin": 47, "conductivity_over_the_bulk's_if_all_states_had_one_lifetime": 4.38}, "[1-100]": {"in_quanta_of_2e2_over_h_per_nm_of_width": 9.04, "per_area_of_the_cross_section_per_fOhm_m2": 3.14, "the_bulk's_per_fOhm_m2": 1.11, "over_the_bulk's": 2.82, "quanta_with_the_chemical_potential_shifted_by_eV": {"-0.2": 8.88, "-0.1": 8.98, "+0.1": 9.17, "+0.2": 9.24}, "percent_in_the_up_spin": 47, "conductivity_over_the_bulk's_if_all_states_had_one_lifetime": 4.38}}, "density_of_states_at_the_chemical_potential_per_eV_and_atom_of_the_conductor": 1.22, "the_bulk's_density_of_states": 0.708, "work_function_eV": 5.57, "excess_energy_eV_per_atom": 2.983, "excess_energy_per_nominal_surface_J_m2": 3.63, "moments_in_the_atoms'_spheres_muB": {"least": 0.91, "most": 0.91, "sum": 0.91}}, "PBEsol": {"lengths_scaled_by": 0.9967, "ballistic_conductance_along": {"[11-20]": {"in_quanta_of_2e2_over_h_per_nm_of_width": 10.6, "per_area_of_the_cross_section_per_fOhm_m2": 3.69, "the_bulk's_per_fOhm_m2": 1.16, "over_the_bulk's": 3.2, "quanta_with_the_chemical_potential_shifted_by_eV": {"-0.2": 11.3, "-0.1": 11.1, "+0.1": 10.1, "+0.2": 9.9}, "percent_in_the_up_spin": 50, "conductivity_over_the_bulk's_if_all_states_had_one_lifetime": 4.31}, "[1-100]": {"in_quanta_of_2e2_over_h_per_nm_of_width": 10.5, "per_area_of_the_cross_section_per_fOhm_m2": 3.65, "the_bulk's_per_fOhm_m2": 1.16, "over_the_bulk's": 3.16, "quanta_with_the_chemical_potential_shifted_by_eV": {"-0.2": 11.2, "-0.1": 10.9, "+0.1": 10.0, "+0.2": 9.83}, "percent_in_the_up_spin": 50, "conductivity_over_the_bulk's_if_all_states_had_one_lifetime": 4.31}}, "density_of_states_at_the_chemical_potential_per_eV_and_atom_of_the_conductor": 2.14, "the_bulk's_density_of_states": 0.742, "work_function_eV": 5.8, "excess_energy_eV_per_atom": 3.251, "excess_energy_per_nominal_surface_J_m2": 3.98, "moments_in_the_atoms'_spheres_muB": {"least": 0.65, "most": 0.65, "sum": 0.65}}, "RPBE": {"lengths_scaled_by": 1.0086, "ballistic_conductance_along": {"[11-20]": {"in_quanta_of_2e2_over_h_per_nm_of_width": 9.39, "per_area_of_the_cross_section_per_fOhm_m2": 3.23, "the_bulk's_per_fOhm_m2": 1.1, "over_the_bulk's": 2.94, "quanta_with_the_chemical_potential_shifted_by_eV": {"-0.2": 9.34, "-0.1": 9.29, "+0.1": 9.49, "+0.2": 9.55}, "percent_in_the_up_spin": 46, "conductivity_over_the_bulk's_if_all_states_had_one_lifetime": 4.45}, "[1-100]": {"in_quanta_of_2e2_over_h_per_nm_of_width": 9.3, "per_area_of_the_cross_section_per_fOhm_m2": 3.2, "the_bulk's_per_fOhm_m2": 1.1, "over_the_bulk's": 2.91, "quanta_with_the_chemical_potential_shifted_by_eV": {"-0.2": 9.23, "-0.1": 9.2, "+0.1": 9.4, "+0.2": 9.46}, "percent_in_the_up_spin": 46, "conductivity_over_the_bulk's_if_all_states_had_one_lifetime": 4.45}}, "density_of_states_at_the_chemical_potential_per_eV_and_atom_of_the_conductor": 1.36, "the_bulk's_density_of_states": 0.775, "work_function_eV": 5.45, "excess_energy_eV_per_atom": 2.772, "excess_energy_per_nominal_surface_J_m2": 3.31, "moments_in_the_atoms'_spheres_muB": {"least": 0.83, "most": 0.83, "sum": 0.83}}, "PBEsol+SOC": {"no_result": "It's magnetic in PBEsol, and we added spin–orbit coupling only where there are no moments."}}, "agreement_on_the_conductance_per_area": {"[11-20]": {"range_across_methods_as_percent_of_their_mean": 15, "it_is": "above the bulk's in every method"}, "[1-100]": {"range_across_methods_as_percent_of_their_mean": 15, "it_is": "above the bulk's in every method"}}, "inside_the_film": {"about": "In r²SCAN. The shares of the conductance along [11-20] weigh each state by its projections on the atoms' spheres, which favour d orbitals.", "layers": 1, "percent_of_the_conductance_by_layer_from_the_top": [["Re", 100.0]]}, "structure_in_r²SCAN": {"repeat_A": [[2.7583, 0.0, 0.0], [1.3791, 2.3887, 0.0]], "currents'_directions": {"[11-20]": [1.0, 0.0, 0.0], "[1-100]": [0.0, -1.0, 0.0]}, "atoms_A": [["Re", 1.379, 0.796, 7.5]], "their_moments_muB": [0.96]}, "notes_on_the_results": {"doubts": ["The density hadn't fully settled in the relaxation's last step, so the structure and the moments that are listed with it are less sure.", "It has moments in r²SCAN, unlike the bulk in these runs. r²SCAN tends to overestimate a metal's moments, so they may be too large or spurious."]}, "run_times": ["r²SCAN relaxation of a bulk crystal, in VASP, 2 runs (2 atoms): 23 to 32 s each on 16 vCPUs (AMD EPYC).", "r²SCAN bands of a bulk crystal, in VASP (2 atoms): 216 s on 16 vCPUs (AMD EPYC).", "PBEsol relaxation of a bulk crystal, in VASP, 2 runs (2 atoms): 10 to 29 s each on 16 vCPUs (AMD EPYC).", "PBEsol bands of a bulk crystal, in VASP (2 atoms): 91 s on 16 vCPUs (Intel Xeon).", "RPBE relaxation of a bulk crystal, in VASP, 2 runs (2 atoms): 10 to 31 s each on 16 vCPUs (AMD EPYC, Intel Xeon).", "RPBE bands of a bulk crystal, in VASP (2 atoms): 67 s on 16 vCPUs (AMD EPYC).", "PBEsol bands with spin–orbit coupling of a bulk crystal, in VASP (2 atoms): 320 s on 16 vCPUs (Intel Xeon).", "PBEsol relaxation of a film, in VASP, 2 runs (1 atoms): 9 to 12 s each on 16 vCPUs (AMD EPYC).", "r²SCAN relaxation of a film, in VASP, 2 runs (1 atoms): 16 to 60 s each on 16 vCPUs (AMD EPYC, Intel Xeon).", "r²SCAN single point of a film, in VASP, 2 runs (1 atoms): 61 to 102 s each on 16 vCPUs (AMD EPYC).", "r²SCAN bands of a film, in VASP (1 atoms): 525 s on 16 vCPUs (Intel Xeon).", "r²SCAN single point of a bulk crystal, in VASP (2 atoms): 23 s on 16 vCPUs (Intel Xeon).", "PBEsol bands of a film, in VASP (1 atoms): 194 s on 16 vCPUs (Intel Xeon).", "PBEsol single point of a film, in VASP (1 atoms): 42 s on 16 vCPUs (AMD EPYC).", "PBEsol single point of a bulk crystal, in VASP (2 atoms): 15 s on 16 vCPUs (Intel Xeon).", "RPBE bands of a film, in VASP (1 atoms): 246 s on 16 vCPUs (Intel Xeon).", "RPBE single point of a film, in VASP (1 atoms): 23 s on 16 vCPUs (AMD EPYC).", "RPBE single point of a bulk crystal, in VASP (2 atoms): 13 s on 16 vCPUs (AMD EPYC)."]}